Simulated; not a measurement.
{"series": "A molecule breaks one of a surface atom's bonds (the proton's relay: none; the surface: α-cristobalite SiO₂(101) with 4.9 F per nm²; the site: 1; the bond: to *O (a back bond); the atom's end groups: F₃; the atom's bonds to the solid: 1; the earlier steps: 2 × HF)", "what_changes": "the etchant", "about": "These values are gathered from the members' own records, and the series may have further members that aren't given here. A pair of members is compared in the methods that have both. The methods disagree on it if two put it in opposite orders, each by more than any stated margin, and it's otherwise too close to tell if one is within that margin. Signs are counted likewise. A percentage is null where the mean size is within the margin. Agreement between methods doesn't show that they're right.", "quantities": [{"quantity": "the adsorption energy, in eV", "methods_and_checks": [{"for": ["CH₃F"], "about": "Plane-wave PAW DFT on slabs in the DFT code, with no zero-point terms. A learned potential proposed the structures, r²SCAN+rVV10 converged them, and any other method is a single point on those. Where 17 saddles from the same search were set against experiments, mostly for small molecules on silicon and metals, r²SCAN+rVV10's energy from the gas was off by 0.38 eV on average (70% of their mean size), and too low in 16. Against seven measured activation energies of eliminations from silanes, halodisilanes and germanes in the gas, r²SCAN+rVV10 with zero-point terms was off by 0.18 eV on average (8%), and missed our mark on the changes between like reactions (0.28 eV off, or about 100% of their mean size). On those molecules ωB97M-V (7%) and CCSD(T) (5%) met our marks. The highest step of one atom's removal didn't predict the measured activation energies of eight whole etches of Si and SiO₂, and missed our mark. Three of those, all by halogens or their atoms, had a stage for which no path to a stable product was found, and the other five were off by 0.8 eV on average (about 80%). RPBE has no dispersion term, so can put a state that dispersion binds, as it does a large adsorbed molecule, far too high. The methods' agreement is therefore also counted without it. A value “on a cluster” is a hybrid's on the slab, corrected to the named method on a cluster that is cut from it, and so isn't independent of that hybrid's."}, {"for": ["F₂"], "about": "Plane-wave PAW DFT on slabs in the DFT code, with no zero-point terms. A learned potential proposed the structures, r²SCAN+rVV10 converged them, and any other method is a single point on those. Where 17 saddles from the same search were set against experiments, mostly for small molecules on silicon and metals, r²SCAN+rVV10's energy from the gas was off by 0.38 eV on average (70% of their mean size), and too low in 16. Against seven measured activation energies of eliminations from silanes, halodisilanes and germanes in the gas, r²SCAN+rVV10 with zero-point terms was off by 0.18 eV on average (8%), and missed our mark on the changes between like reactions (0.28 eV off, or about 100% of their mean size). On those molecules ωB97M-V (7%) and CCSD(T) (5%) met our marks. The highest step of one atom's removal didn't predict the measured activation energies of eight whole etches of Si and SiO₂, and missed our mark. Three of those, all by halogens or their atoms, had a stage for which no path to a stable product was found, and the other five were off by 0.8 eV on average (about 80%). RPBE has no dispersion term, so can put a state that dispersion binds, as it does a large adsorbed molecule, far too high. The methods' agreement is therefore also counted without it."}], "members": [{"member": "CH₃F", "r²SCAN+rVV10": -0.45, "CCSD(T) on a cluster": -0.41, "HSE06-D3(BJ)": -0.36, "rev-vdW-DF2": -0.37, "RPBE": 0.1, "ωB97M-V": -0.43}, {"member": "F₂", "note": "Its own record lists a doubt. A search for the etchant's first reaction there has a record of its own.", "r²SCAN+rVV10": -0.18, "HSE06-D3(BJ)": -0.05, "rev-vdW-DF2": -0.09, "RPBE": 0.17, "ωB97M-V": -0.12}], "agreement": {"margin": 0.03, "all methods but CCSD(T) on a cluster and RPBE": {"on_each_member's_sign": {"agree": 2, "disagree": 0}, "on_each_pair's_order": {"agree": 1, "disagree": 0}}, "all methods": {"on_each_member's_sign": {"agree": 0, "disagree": 2}, "on_each_pair's_order": {"agree": 1, "disagree": 0}}, "HSE06-D3(BJ) against r²SCAN+rVV10": {"on_each_member's_sign": {"agree": 2, "disagree": 0}, "on_each_pair's_order": {"agree": 1, "disagree": 0}, "mean_difference": 0.11, "mean_absolute_difference_as_percent_of_the_mean_size": 34.9, "mean_absolute_difference_in_changes_between_members_as_percent_of_their_mean_size": 14.8}, "rev-vdW-DF2 against r²SCAN+rVV10": {"on_each_member's_sign": {"agree": 2, "disagree": 0}, "on_each_pair's_order": {"agree": 1, "disagree": 0}, "mean_difference": 0.085, "mean_absolute_difference_as_percent_of_the_mean_size": 27.0, "mean_absolute_difference_in_changes_between_members_as_percent_of_their_mean_size": 3.7}, "ωB97M-V against r²SCAN+rVV10": {"on_each_member's_sign": {"agree": 2, "disagree": 0}, "on_each_pair's_order": {"agree": 1, "disagree": 0}, "mean_difference": 0.04, "mean_absolute_difference_as_percent_of_the_mean_size": 12.7, "mean_absolute_difference_in_changes_between_members_as_percent_of_their_mean_size": 14.8}, "RPBE against r²SCAN+rVV10": {"on_each_member's_sign": {"agree": 0, "disagree": 2}, "on_each_pair's_order": {"agree": 1, "disagree": 0}, "mean_difference": 0.45, "mean_absolute_difference_as_percent_of_the_mean_size": 142.9, "mean_absolute_difference_in_changes_between_members_as_percent_of_their_mean_size": 74.1}}}, {"quantity": "the reaction energy, in eV", "methods_and_checks": [{"for": ["CH₃F"], "about": "Plane-wave PAW DFT on slabs in the DFT code, with no zero-point terms. A learned potential proposed the structures, r²SCAN+rVV10 converged them, and any other method is a single point on those. Where 17 saddles from the same search were set against experiments, mostly for small molecules on silicon and metals, r²SCAN+rVV10's energy from the gas was off by 0.38 eV on average (70% of their mean size), and too low in 16. Against seven measured activation energies of eliminations from silanes, halodisilanes and germanes in the gas, r²SCAN+rVV10 with zero-point terms was off by 0.18 eV on average (8%), and missed our mark on the changes between like reactions (0.28 eV off, or about 100% of their mean size). On those molecules ωB97M-V (7%) and CCSD(T) (5%) met our marks. The highest step of one atom's removal didn't predict the measured activation energies of eight whole etches of Si and SiO₂, and missed our mark. Three of those, all by halogens or their atoms, had a stage for which no path to a stable product was found, and the other five were off by 0.8 eV on average (about 80%). RPBE has no dispersion term, so can put a state that dispersion binds, as it does a large adsorbed molecule, far too high. The methods' agreement is therefore also counted without it. A value “on a cluster” is a hybrid's on the slab, corrected to the named method on a cluster that is cut from it, and so isn't independent of that hybrid's."}, {"for": ["F₂"], "about": "Plane-wave PAW DFT on slabs in the DFT code, with no zero-point terms. A learned potential proposed the structures, r²SCAN+rVV10 converged them, and any other method is a single point on those. Where 17 saddles from the same search were set against experiments, mostly for small molecules on silicon and metals, r²SCAN+rVV10's energy from the gas was off by 0.38 eV on average (70% of their mean size), and too low in 16. Against seven measured activation energies of eliminations from silanes, halodisilanes and germanes in the gas, r²SCAN+rVV10 with zero-point terms was off by 0.18 eV on average (8%), and missed our mark on the changes between like reactions (0.28 eV off, or about 100% of their mean size). On those molecules ωB97M-V (7%) and CCSD(T) (5%) met our marks. The highest step of one atom's removal didn't predict the measured activation energies of eight whole etches of Si and SiO₂, and missed our mark. Three of those, all by halogens or their atoms, had a stage for which no path to a stable product was found, and the other five were off by 0.8 eV on average (about 80%). RPBE has no dispersion term, so can put a state that dispersion binds, as it does a large adsorbed molecule, far too high. The methods' agreement is therefore also counted without it."}], "members": [{"member": "CH₃F", "r²SCAN+rVV10": -0.25, "CCSD(T) on a cluster": -0.28, "HSE06-D3(BJ)": -0.24, "rev-vdW-DF2": -0.34, "RPBE": -0.5, "ωB97M-V": -0.24}, {"member": "F₂", "note": "Its own record lists a doubt. A search for the etchant's first reaction there has a record of its own.", "r²SCAN+rVV10": -1.02, "HSE06-D3(BJ)": -0.93, "rev-vdW-DF2": -1.08, "RPBE": -1.34, "ωB97M-V": -0.99}], "agreement": {"margin": 0.03, "all methods but CCSD(T) on a cluster and RPBE": {"on_each_member's_sign": {"agree": 2, "disagree": 0}, "on_each_pair's_order": {"agree": 1, "disagree": 0}}, "all methods": {"on_each_member's_sign": {"agree": 2, "disagree": 0}, "on_each_pair's_order": {"agree": 1, "disagree": 0}}, "HSE06-D3(BJ) against r²SCAN+rVV10": {"on_each_member's_sign": {"agree": 2, "disagree": 0}, "on_each_pair's_order": {"agree": 1, "disagree": 0}, "mean_difference": 0.05, "mean_absolute_difference_as_percent_of_the_mean_size": 7.9, "mean_absolute_difference_in_changes_between_members_as_percent_of_their_mean_size": 10.4}, "rev-vdW-DF2 against r²SCAN+rVV10": {"on_each_member's_sign": {"agree": 2, "disagree": 0}, "on_each_pair's_order": {"agree": 1, "disagree": 0}, "mean_difference": -0.075, "mean_absolute_difference_as_percent_of_the_mean_size": 11.8, "mean_absolute_difference_in_changes_between_members_as_percent_of_their_mean_size": 3.9}, "ωB97M-V against r²SCAN+rVV10": {"on_each_member's_sign": {"agree": 2, "disagree": 0}, "on_each_pair's_order": {"agree": 1, "disagree": 0}, "mean_difference": 0.02, "mean_absolute_difference_as_percent_of_the_mean_size": 3.1, "mean_absolute_difference_in_changes_between_members_as_percent_of_their_mean_size": 2.6}, "RPBE against r²SCAN+rVV10": {"on_each_member's_sign": {"agree": 2, "disagree": 0}, "on_each_pair's_order": {"agree": 1, "disagree": 0}, "mean_difference": -0.285, "mean_absolute_difference_as_percent_of_the_mean_size": 44.9, "mean_absolute_difference_in_changes_between_members_as_percent_of_their_mean_size": 9.1}}}]}